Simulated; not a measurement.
{"formula": "C22H30N4O6", "space_group": "P-1", "property": "band gap under pressure", "method": {"name": "r²SCAN+rVV10, from cells of slightly less and more volume with the shape and atoms relaxed, at 0 K", "program": "dft", "known_error": "In our tests of r²SCAN on nine mostly stiff crystals without moments, the gap's dE/d ln V was on average 1.0 eV from the measured one and its dE/dP 7 meV per GPa, though a soft crystal's error per GPa can be many times that."}, "notes": ["Its molecules, chains or layers are only weakly bound to one another, so the modulus, and any slope per GPa, is rough.", "The remaining notes are on the crystal's structure and ground state.", "In a crystal of molecules, the gap in r²SCAN+rVV10 was typically 35 to 45% narrower than by G₀W₀ in our tests."], "structure": {"cell": {"a": 5.877, "b": 7.158, "c": 13.102, "alpha": 95.82, "beta": 103.82, "gamma": 96.39}, "sites": [["C", "2i", 0.0206, 0.3371, 0.2793], ["C", "2i", 0.0012, 0.2861, 0.6553], ["C", "2i", 0.15, 0.6709, 0.2827], ["C", "2i", 0.1315, 0.6192, 0.6578], ["C", "2i", 0.1626, 0.4805, 0.25], ["C", "2i", 0.1466, 0.426, 0.6231], ["C", "2i", 0.2284, 0.7346, 0.005], ["C", "2i", 0.3024, 0.3792, 0.5569], ["C", "2i", 0.3247, 0.1796, 0.5192], ["C", "2i", 0.3444, 0.2601, 0.9094], ["C", "2i", 0.4476, -0.0009, 0.1333], ["H", "2i", 0.031, 0.1895, 0.2549], ["H", "2i", 0.0078, 0.1381, 0.6309], ["H", "2i", 0.0979, 0.8318, 0.9905], ["H", "2i", 0.1607, 0.6141, 0.0394], ["H", "2i", 0.2608, 0.7816, 0.2595], ["H", "2i", 0.2705, 0.1554, 0.4326], ["H", "2i", 0.1897, 0.1598, 0.8667], ["H", "2i", 0.2653, 0.682, 0.9303], ["H", "2i", 0.2228, 0.0736, 0.5502], ["H", "2i", 0.3041, 0.3015, 0.173], ["H", "2i", 0.3208, 0.3101, 0.9872], ["H", "2i", 0.3568, 0.6989, 0.5847], ["H", "2i", 0.3617, 0.3796, 0.8649], ["H", "2i", 0.379, 0.9402, 0.8143], ["H", "2i", 0.5106, 0.1595, 0.5425], ["O", "2i", 0.2707, 0.0815, 0.129], ["O", "2i", 0.2603, 0.7632, 0.6311], ["O", "2i", 0.3128, 0.4421, 0.1906], ["N", "2i", 0.4453, 0.8334, 0.0771], ["N", "2i", 0.4271, 0.5222, 0.5311]], "relaxed_in": "r²SCAN+rVV10", "starting_structure": "a measured one from the Crystallography Open Database"}, "values": {"gap_slope_with_pressure_meV_per_GPa": -133, "gap_slope_with_log_volume_eV": 1.6, "least_direct_gap_slope_with_log_volume_eV": 1.06, "hydrostatic_bulk_modulus_GPa": 12.0}, "ground_state": {"method": "r²SCAN+rVV10", "program": "dft", "energy_above_hull_meV_per_atom": 173, "band_gap_eV": 2.1, "magnetic_order": "none"}, "notes_on_the_results": {"notes": ["With 2% less and more volume (steps of 0.02 in ln V), and the shape and atoms relaxed, the pressure changes by +0.26 and −0.22 GPa, which is a bulk modulus of 12.0 GPa. Each 1% of volume changes a by 0.27%, b by 0.43% and c by 0.25%, and the angles too.", "The r²SCAN+rVV10 gap changes by −33 meV when squeezed and by +31 meV when stretched, so dE/d ln V is 1.60 eV and dE/dP is −133.3 meV per GPa.", "The least direct gap changes by −22 meV when squeezed and by +21 meV when stretched, so its dE/d ln V is 1.06 eV and its dE/dP is −88.7 meV per GPa.", "The remaining notes are on the crystal's structure and ground state.", "Its volume ends 9% smaller than in the measured structure from which it began. The calculation leaves out thermal and zero-point expansion."]}, "run_times": {"this_property": ["r²SCAN+rVV10 relaxation in a fixed cell, 11 runs (62 atoms, 96 k-points): from 29 s (5 steps) to 4.7 min (12 steps) on 16 vCPUs, summing to 22 min.", "r²SCAN+rVV10 single point with band energies, 3 runs (62 atoms, 24 k-points, bands at 60 k-points): 9 to 26 s each on 16 vCPUs, summing to 52 s.", "Together these used 6.1 vCPU-hours."]}}